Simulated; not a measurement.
{"formula": "Sc2MgZr", "space_group": "R3m", "property": "electric field gradients and quadrupole couplings", "method": {"name": "r²SCAN", "program": "dft", "known_error": "These runs use the DFT code's usual PAW data, as the ground state did."}, "notes": ["The gradients are for atoms at rest. Vzz is the tensor's principal value of largest size. A coupling is the size of eQVzz/h, for the isotope's tabulated quadrupole moment Q (Stone, IAEA, INDC(NDS)-0833, 2021). A site's number counts its element's sites in the structure's order.", "The gradients are those of the magnetic state, whose order, uneven filling of the orbitals or slight distortion can give a site a gradient or an asymmetry that the structure's symmetry forbids. Where it makes a site's atoms differ, the largest is given. An NQR line leaves out the hyperfine field of that order, which would split it."], "caution": "Some of these results are doubtful; see the notes after them.", "structure": {"cell": {"a": 3.241, "c": 31.798}, "sites": [["Sc", "3a", 0, 0, 0], ["Sc", "3a", 0, 0, 0.172], ["Mg", "3a", 0, 0, 0.4194], ["Zr", "3a", 0, 0, 0.5858]], "relaxed_in": "r²SCAN", "starting_structure": "a calculated one from the Alexandria database"}, "values": {"sites": {"Sc1": {"Vzz_1e21_V_per_m2": -1.28, "asymmetry": 0.0, "Vzz_axis": "along c", "isotope": "45Sc", "quadrupole_coupling_size_MHz": 6.81, "highest_NQR_line_MHz": 1.46}, "Sc2": {"Vzz_1e21_V_per_m2": -0.97, "asymmetry": 0.0, "Vzz_axis": "along c", "isotope": "45Sc", "quadrupole_coupling_size_MHz": 5.18, "highest_NQR_line_MHz": 1.11}, "Mg": {"Vzz_1e21_V_per_m2": -1.87, "asymmetry": 0.0, "isotope": "25Mg", "quadrupole_coupling_size_MHz": 9.0, "highest_NQR_line_MHz": 2.7}, "Zr": {"Vzz_1e21_V_per_m2": 5.73, "asymmetry": 0.0, "isotope": "91Zr", "quadrupole_coupling_size_MHz": 24.4, "highest_NQR_line_MHz": 7.32}}}, "ground_state": {"method": "r²SCAN", "program": "dft", "energy_above_hull_meV_per_atom": 68, "magnetic_order": "ferrimagnetic", "kind_of_order_is_decided_in_this_method": false}, "notes_on_the_results": {"notes": ["At Mg and Zr, a coarser mesh of k-points may change the gradient by up to a quarter, or by 0.04 × 10²¹ V/m² where it is small.", "The remaining notes are on the crystal's structure and ground state.", "Another structure of this formula, one from OQMD in space group P4/mmm, lies 68 meV per atom below the crystal.", "DFT often gives a metal weak moments that the real one lacks, so this one's may not be real."]}, "run_times": {"this_property": ["r²SCAN single point with electric field gradients (4 atoms, 11,664 k-points, spin-polarised): 3.5 min on 16 vCPUs (Intel Xeon).", "r²SCAN single point with electric field gradients on a coarser k-mesh as a check (4 atoms, 5,292 k-points, spin-polarised): 7.7 min on 4 vCPUs (Intel Xeon).", "Together these used 87 vCPU-minutes."]}}